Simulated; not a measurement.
{"formula": "SrMoO4", "space_group": "I4_1/a", "property": "Seebeck coefficient against doping and temperature", "of": {"carriers": "holes"}, "method": {"name": "Boltzmann equation at a constant relaxation time, on HSE06's bands with spin–orbit coupling, as our own script fitted them to its levels and r²SCAN's", "program": "The DFT code and BoltzTraP2 26.3.1", "known_error": "In our only tests with gaps over 1 eV in r²SCAN, on three oxides and TiCoSb, whose gaps reach 2.2 eV, it fell short of all 14 measured coefficients, typically by a third."}, "notes": ["BoltzTraP2 interpolated the bands from 60 k-points that symmetry leaves distinct, and misses further points near the edges by about 2 meV.", "Each mass is that of one parabolic band with as many holes and the same conductivity or Seebeck coefficient.", "The values without an axis are for grains of all orientations side by side.", "While one sign of carrier conducts, the coefficient depends on how the relaxation time changes with energy, and not on its length. The second set of values has scattering in proportion to the density of states, which in doped crystals missed measurements by more, nearly always falling short, and sometimes had the wrong sign.", "Doping only moves the Fermi level in the static crystal's bands, which is crude at 10²¹ per cm³. Phonon drag and polarons are left out, and whether the crystal can be so doped or so heated isn't calculated.", "The remaining notes are on the crystal's structure and ground state.", "In a wide-gap oxide of Ti, V, Nb, Ta, Mo or W, the gap in r²SCAN is typically 0 to 15% below the measured edge of absorption, by our tests."], "caution": "Some of these results are doubtful; see the notes after them.", "structure": {"origin_choice": 2, "cell": {"a": 5.411, "c": 11.987}, "sites": [["Sr", "4a", 0, 0.25, 0.125], ["Mo", "4b", 0, 0.25, 0.625], ["O", "16f", 0.138, 0.0137, 0.7065]], "relaxed_in": "r²SCAN", "starting_structure": "a measured one from the Crystallography Open Database"}, "values": {"net_doping_per_cm3": [1e+18, 1e+19, 1e+20, 1e+21], "seebeck_coefficient_microvolt_per_K": {"300 K": [733, 535, 339, 161], "600 K": [816, 618, 420, 225], "900 K": [856, 657, 459, 262]}, "seebeck_coefficient_with_scattering_by_density_of_states_microvolt_per_K": {"300 K": [644, 447, 255, 96], "600 K": [754, 556, 359, 171], "900 K": [809, 611, 413, 219]}, "seebeck_coefficient_by_axis_microvolt_per_K": {"a": {"300 K": [736, 538, 342, 164], "600 K": [816, 618, 420, 225], "900 K": [852, 654, 455, 258]}, "c": {"300 K": [706, 508, 312, 129], "600 K": [811, 613, 416, 228], "900 K": [890, 692, 494, 303]}}, "conductivity_over_relaxation_time_1e18_per_ohm_m_s": {"300 K": [0.0078, 0.078, 0.77, 7.0], "600 K": [0.0057, 0.057, 0.56, 5.3], "900 K": [0.0043, 0.043, 0.42, 4.0]}, "conductivity_over_relaxation_time_by_axis_1e18_per_ohm_m_s": {"a": {"300 K": [0.01, 0.1, 1.0, 9.5], "600 K": [0.0077, 0.077, 0.77, 7.2], "900 K": [0.0058, 0.058, 0.58, 5.5]}, "c": {"300 K": [0.0025, 0.025, 0.24, 2.0], "600 K": [0.0015, 0.015, 0.15, 1.4], "900 K": [0.0012, 0.012, 0.12, 1.2]}}, "fermi_level_below_the_valence_band_top_eV": {"300 K": [-0.15, -0.09, -0.03, 0.05], "600 K": [-0.37, -0.25, -0.13, 0.0], "900 K": [-0.61, -0.43, -0.26, -0.07]}, "conductivity_mass_in_electron_masses": {"300 K": [3.6, 3.6, 3.7, 4.0], "600 K": [5.0, 5.0, 5.0, 5.3], "900 K": [6.6, 6.6, 6.6, 7.0]}, "seebeck_mass_in_electron_masses": {"300 K": [6.4, 6.4, 6.5, 6.8], "600 K": [6.1, 6.1, 6.1, 5.9], "900 K": [5.5, 5.5, 5.5, 5.4]}, "highest_power_factor_over_relaxation_time_1e10_W_per_m_K2_s": {"300 K": 18, "600 K": 27, "900 K": 28}, "doping_at_that_power_factor_per_cm3": {"300 K": 1e+21, "600 K": 1e+21, "900 K": 1e+21}, "seebeck_coefficient_at_that_power_factor_microvolt_per_K": {"300 K": 161, "600 K": 225, "900 K": 262}, "gap_of_these_bands_eV": 5.24}, "ground_state": {"method": "r²SCAN", "program": "dft", "energy_above_hull_meV_per_atom": 0, "magnetic_order": "none"}, "notes_on_the_results": {"notes": ["The bands are r²SCAN's, corrected by a fit to HSE06's own levels at 38 k-points. Near the edges the fit misses a point that is left out of it by about 1 meV, on average.", "The bands have a gap of 5.24 eV, against a gap of 4.16 eV in r²SCAN with spin–orbit coupling.", "Within 0.3 eV of their top, the valence bands have maxima at Γ (one valley, shared by 2 bands), at a point near k = (0.19, 0.58, 0) (4 valleys, 0.21 eV lower) and at a point near k = (0, 0, 0.44) (2 valleys, 0.22 eV lower). Here k is in the reciprocal axes of the conventional cell. Valleys with a barrier of under 15 meV between them count as one.", "The highest power factor is sought among the dopings of 10¹⁷ to 10²¹ per cm³ that give the coefficient the carriers' own sign, and leave the Fermi level within 0.5 eV of the gap. At 300, 600 and 900 K it is still rising at one of those limits.", "The remaining notes are on the crystal's structure and ground state.", "Learned potentials relaxed some other structures of this formula and put them higher, and DFT didn't calculate them, so one may still be lower."]}, "run_times": {"this_property": ["r²SCAN+SOC single point with band energies, 3 runs (12 atoms, 75 k-points): from 11 s (bands at 6 k-points) to 18 s (bands at 50 k-points) on 16 vCPUs (AMD EPYC), summing to 44 s.", "Gaussian-process model of a hybrid's correction to the bands, 3 runs: 1 s each on 4 vCPUs (Intel Xeon), summing to 3 s.", "HSE06+SOC single point with band energies, 2 runs (12 atoms, 3×3×3 k-mesh, light settings): 3.1 min (bands at 14 k-points) and 3.6 min (bands at 18 k-points) on 16 vCPUs (AMD EPYC).", "BoltzTraP2, band interpolation and Boltzmann transport (12 atoms, 13 bands, 60 irreducible k-points): 5 s on 4 vCPUs (Intel Xeon).", "BoltzTraP2, band interpolation and search for valleys (12 atoms, 13 bands, 60 irreducible k-points): 2 s on 4 vCPUs (Intel Xeon).", "Together these used 2.0 vCPU-hours."]}}